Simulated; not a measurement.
{"formula": "C13H11CuNO4", "space_group": "Cc", "property": "orbital make-up of the electronic states", "method": {"name": "r²SCAN+rVV10, with Löwdin's projections of the states", "program": "our DFT code", "known_error": "In our tests on 61 crystals, our DFT code and VASP agreed within 0.05 eV on a centre and 1 point on a share nine times in ten, but another choice of orbitals often changes a share by 10 to 60% of itself, and typically moves a centre by 0.1 eV, or by 0.3 for an early metal's d and 0.7 for a metal's p."}, "notes": ["Our DFT code projects the states on free atoms' orbitals, made orthogonal by Löwdin's method, and our own script averages over energy, so counts and shares are approximate.", "A shell's centre is the mean energy of the middle 80% of its filled states, over all its element's atoms, and its marks are the means around their 10% and 90% points. Its count includes its share of the bonds, so a formally empty shell has one too.", "Energies are from the valence-band top, and states are counted down to −12 eV. A shell may have gaps between its marks, so its centre is a mean and needn't be a level. Weight in a distant band can pull a mark far out, and the centre too.", "The shares of the highest filled and the lowest empty state are means over any states that are degenerate with them. Those within 0.3 eV can differ, since a flatter band nearby can outweigh that state.", "The rest of the states lies in shells that aren't named, such as most elements' outer s, or in no orbital, as between the atoms. Most metals' empty p shells aren't projected on, so their neighbours' counts and shares take in part of that weight.", "The remaining notes are on the crystal's structure and ground state.", "r²SCAN binds monovalent Cu in oxides too weakly against divalent Cu and the metal, by about 0.1 eV for each Cu atom in our test against measurement. So it makes Cu₂O unstable against CuO and Cu, though the real one is stable.", "Without a U, the gap in r²SCAN+rVV10 of a compound with moments on an open d shell can be several times too narrow.", "r²SCAN+rVV10 can choose the wrong magnetic order, or give one to a crystal that really has none."], "caution": "Some of these results are doubtful; see the notes after them.", "structure": {"cell": {"a": 6.929, "b": 28.606, "c": 5.687, "beta": 101.71}, "sites": [["N", "4a", -0.0037, 0.0837, 0.0189], ["H", "4a", 0.0577, 0.4073, 0.0952], ["H", "4a", 0.0735, 0.4783, 0.848], ["H", "4a", 0.2548, 0.2091, 0.0646], ["H", "4a", 0.1989, 0.2628, 0.7545], ["H", "4a", 0.2208, 0.4457, 0.527], ["H", "4a", 0.2763, 0.3167, 0.09], ["H", "4a", 0.2755, 0.3947, 0.7036], ["H", "4a", 0.3334, 0.3659, 0.3201], ["H", "4a", 0.4277, 0.0214, 0.8034], ["H", "4a", 0.4351, 0.2481, 0.4899], ["H", "4a", 0.472, 0.1521, 0.2732], ["Cu", "4a", 0.2202, 0.0461, 0.1293], ["C", "4a", 0.0621, 0.1622, 0.5223], ["C", "4a", 0.1124, 0.1274, 0.7089], ["C", "4a", 0.1488, 0.2037, 0.1786], ["C", "4a", 0.1958, 0.1711, 0.3666], ["C", "4a", 0.295, 0.1036, 0.7362], ["C", "4a", 0.3391, 0.2812, 0.7877], ["C", "4a", 0.3392, 0.4266, 0.6447], ["C", "4a", 0.375, 0.1457, 0.3978], ["C", "4a", 0.3834, 0.3122, 0.9771], ["C", "4a", 0.4236, 0.1133, 0.5751], ["C", "4a", 0.4136, 0.4577, 0.8607], ["C", "4a", 0.4724, 0.2727, 0.6368], ["C", "4a", 0.4732, 0.3847, 0.3537], ["O", "4a", 0.0905, 0.0269, 0.388], ["O", "4a", 0.3003, 0.4667, 0.9981], ["O", "4a", 0.3559, 0.0722, 0.8991], ["O", "4a", 0.4568, 0.0088, 0.2356]], "relaxed_in": "r²SCAN+rVV10", "starting_structure": "a measured one from the Crystallography Open Database"}, "values": {"filled_shells": {"N 2p": {"electrons_per_atom": 3.5, "centre_eV": -5.07, "lower_mark_eV": -8.9, "upper_mark_eV": -0.9}, "H 1s": {"electrons_per_atom": 0.6, "centre_eV": -6.53, "lower_mark_eV": -10.2, "upper_mark_eV": -3.4}, "Cu 3d": {"electrons_per_atom": 9.2, "centre_eV": -2.23, "lower_mark_eV": -4.7, "upper_mark_eV": -0.8}, "C 2p": {"electrons_per_atom": 2.7, "centre_eV": -5.52, "lower_mark_eV": -9.9, "upper_mark_eV": -1.6}, "O 2p": {"electrons_per_atom": 4.8, "centre_eV": -4.31, "lower_mark_eV": -8.4, "upper_mark_eV": -1.2}}, "shares_within_0.3_eV_of_the_valence_band_top_percent": {"C 2p": 33, "O 2p": 28, "Cu 3d": 21, "N 2p": 12, "H 1s": 2, "the rest": 4}, "shares_within_0.3_eV_of_the_conduction_band_bottom_percent": {"Cu 3d": 59, "O 2p": 21, "N 2p": 8, "C 2p": 3, "H 1s": 2, "the rest": 7}, "shares_of_the_highest_filled_state_percent": {"O 2p": 42, "Cu 3d": 33, "N 2p": 10, "C 2p": 6, "H 1s": 2, "the rest": 7}, "shares_of_the_lowest_empty_state_percent": {"Cu 3d": 59, "O 2p": 20, "N 2p": 8, "C 2p": 3, "H 1s": 2, "the rest": 8}, "other_spins_edge_below_the_valence_band_top_eV": 0.09, "other_spins_edge_above_the_conduction_band_bottom_eV": 0.39, "top_and_bottom_have_opposite_spins": true}, "ground_state": {"method": "r²SCAN+rVV10", "program": "our DFT code", "energy_above_hull_meV_per_atom": 192, "magnetic_order": "ferromagnetic", "kind_of_order_is_decided_in_this_method": false}, "notes_on_the_results": {"notes": ["What a shell has below the lowest energy that is counted, as in the 2s bands of N, O and F, is left out, so its count can be short. That limit may run through a band here, so the marks and centres of H 1s may depend on it.", "The remaining notes are on the crystal's structure and ground state.", "Its volume ends 6% smaller than in the measured structure from which it began. The calculation leaves out thermal and zero-point expansion.", "The magnetic order is undecided, since the lowest states are too close to rank with confidence."]}, "run_times": {"this_property": ["Our DFT code, r²SCAN+rVV10 single point with density of states (60 atoms, 80 k-points, 810-point k-mesh for the density of states, spin-polarised): 12 min on 16 vCPUs (AMD EPYC)."]}}